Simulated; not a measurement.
{"step": "H in the O vacancy + H on a nearby anion → the vacancy + H₂, in a cell of charge +2", "site": "a vacancy of O", "place": "0.4 Å into the amorphous HfSiO₄ from interface 1, the upper (001) face of Si under HfSiO₄", "stack": "HfSiO₄ on Si(001)", "series": ["the reactions of one O vacancy (at O110, a vacancy of O) in a stack of HfSiO₄ on Si(001), by the reagent"], "model": "The clean cell has 234 atoms and is 10.9 × 10.9 Å in the plane. It repeats 17 Å of Si and 16 Å of amorphous HfSiO₄, with no vacuum. The cell is a periodic stack of 17 Å of Si(001), at its own r²SCAN lattice in the plane, and 16 Å of amorphous HfSiO₄, of about 5.5 g/cm³. The channel's two faces have 24 Si–O and 4 Si–H bonds, and 2 Si–Si between their own atoms. The film has just enough oxygen to close every shell. The learned potentials NEP89 and PET-MAD melted the film and cooled it over about 160 ps, with restraints that kept the faces' chosen bonds, the layers and a small dipole, and kept it from crystallising. It was chosen from several such quenches for a clean gap and a weak field in the channel, in r²SCAN. r²SCAN made and undid 24 defects in it, to let it settle, and relaxed its atoms and its period. A real interface has many local structures, and this is only one model.", "method": "Plane-wave PAW DFT in our DFT code, with waves that fade out about a cutoff of 510 eV and end at 561, the one k-point (¼, ¼, ¼) and 0.01 eV of Gaussian smearing. A model of springs sketched routes for this step, with its possible partners and the sides from which they meet. A learned potential followed those, and proposed 4 routes. The meta-GGA r²SCAN took a single point at each one's top, and relaxed the ends of each, with all atoms free in a fixed lattice. It ran a climbing-image nudged elastic band of five inner images on 2 of them, and the one with about the lowest top is given, with a preference for the named bonds and for low ends. The screened hybrid HSE06 then relaxed that route's ends and band again. The values in the double range-separated hybrid HISS are single points on HSE06's structures. A charge's periodic images are removed by this study's own solution of Komsa and Pasquarello's model for layered dielectrics. A band edge is the bulk's in the same functional, lined up by the potential in its layer. Every functional's start, top and end were solved with a search for lower electronic states. This is one step at one site of one model, and another mechanism can be lower. The energies have no vibrations, tunnelling or temperature.", "known_errors": "Against 10 measured activation energies of H₂'s reaction with dangling bonds and of the H's loss, with zero-point terms, HSE06 was 0.35 eV off on average (16% of their size). That missed our marks, but beat predicting no change between like cases. The others' mean misses were: HISS 0.36 eV (17%), r²SCAN 0.39 eV (18%). At the Si and Ge of a channel, its barriers counted from H₂ in the gas were on average 0.33 eV too low (21%), and its energies to free an H atom 0.48 eV too high (18%). Some of the measured barriers count from H₂ dissolved in the oxide, which could move that first error by 0.1 eV (6%) either way. Those are all in Si, SiGe, SiC or SiO₂, and no other material's, passivant's or step's energy was checked. In 162 cases drawn at random, a wider search from another seed found a top over 0.1 eV lower in r²SCAN for 11, by up to 1.05 eV (65% of its barrier). In 124 cases, VASP's r²SCAN barrier on the same structures differed by 0.01 eV on average (0.9%).", "notes": ["In r²SCAN another route's start, with the reactants placed otherwise, lies 0.30 eV under this one's, so the barrier from there is that much higher."], "conventions": "The reaction energy is the end's less the start's. Each is this route's own local minimum, with the reactants or the products side by side, and their lowest form can lie well under it. Atoms keep their numbers in the clean stack, but for added ones and the site's own H, which follow those, and z runs across the layers. Each near atom is given in one periodic image, so a bond may cross the cell's edge. An IAO charge is an atom's charge in our DFT code's intrinsic atomic orbitals. This thin cell's gap is wider than the bulk's, so it can hold a carrier on atoms that it would leave in a thick layer.", "bonds_in_HSE06": {"broken": ["Si99–H235", "O171–H236"], "formed": ["H235–H236"]}, "barrier_eV": {"HSE06": 0.99, "HISS": 1.08, "r²SCAN": 0.92}, "reverse_barrier_eV": {"HSE06": 0.65, "HISS": 0.7, "r²SCAN": 0.68}, "reaction_energy_eV": {"HSE06": 0.34, "HISS": 0.39, "r²SCAN": 0.24}, "agreement_of_the_functionals": {"spread_of_the_barrier": "0.16 eV, or 16% of HSE06's barrier", "all_give_the_reaction_energy_one_sign": true}, "paths": {"HSE06": {"distance_along_it_angstrom": [0.0, 0.8, 1.39, 2.03, 2.76, 3.7, 4.41], "uncorrected_energy_eV": [0.0, 0.06, 0.33, 0.99, 0.61, 0.38, 0.33], "lengths_angstrom": {"Si99–H235": [1.56, 1.57, 1.59, 1.8, 2.18, 2.56, 2.68], "O171–H236": [1.0, 0.99, 0.98, 1.34, 1.91, 2.22, 2.55], "Hf178–H235": [2.03, 2.07, 2.21, 2.26, 2.26, 2.33, 2.36], "H235–H236": [2.18, 2.04, 1.59, 0.94, 0.77, 0.76, 0.76]}}, "r²SCAN": {"distance_along_it_angstrom": [0.0, 0.69, 1.33, 2.02, 2.88, 3.77, 4.49], "uncorrected_energy_eV": [0.0, 0.04, 0.31, 0.92, 0.51, 0.28, 0.24], "lengths_angstrom": {"Si99–H235": [1.56, 1.56, 1.58, 1.79, 2.25, 2.6, 2.58], "O171–H236": [1.0, 1.0, 0.99, 1.34, 1.95, 2.29, 2.66], "Hf178–H235": [2.02, 2.04, 2.17, 2.25, 2.25, 2.31, 2.34], "H235–H236": [2.2, 2.11, 1.63, 0.94, 0.77, 0.75, 0.76]}}}, "hydrogen's_vibrations_in_r²SCAN": {"moving_atoms_with_all_others_held": ["H235", "H236"], "harmonic_modes_per_cm": {"start": [703, 835, 904, 1192, 1980, 3028], "top": ["555i", 593, 943, 1183, 1579, 1900], "end": [188, 362, 463, 580, 767, 4166]}, "zero_point_energy_to_add_eV": {"barrier": {"H": -0.152, "D": -0.107}, "reverse_barrier": {"H": -0.02, "D": -0.014}, "reaction_energy": {"H": -0.131, "D": -0.093}}}, "rates": {"about": "Estimates as (kT/h) exp(−barrier/kT), with any zero-point term above, and with no entropy or tunnelling. They are for atoms that already lie as at that end, so the supply of a reactant isn't in them. A barrier under 0.15 eV has none, nor has a path with no top between its ends, or an end that is held or that lies over a dip. The isotope ratio is from the harmonic partition functions of the modes above. An error of 0.1 eV is a factor of 18 at 125 °C, and of 6 at 400 °C.", "forward at 125 °C": {"log10_per_second": {"HSE06": 2.3, "HISS": 1.2, "r²SCAN": 3.2}, "spread_in_decades": 2.0, "rate_over_that_with_D_for_every_moving_H": 3.8}, "forward at 400 °C": {"log10_per_second": {"HSE06": 6.9, "HISS": 6.2, "r²SCAN": 7.4}, "spread_in_decades": 1.2, "rate_over_that_with_D_for_every_moving_H": 2.3}, "reverse at 125 °C": {"log10_per_second": {"HSE06": 4.9, "HISS": 4.3, "r²SCAN": 4.6}, "spread_in_decades": 0.6, "rate_over_that_with_D_for_every_moving_H": 2.1}, "reverse at 400 °C": {"log10_per_second": {"HSE06": 8.4, "HISS": 8.1, "r²SCAN": 8.2}, "spread_in_decades": 0.3, "rate_over_that_with_D_for_every_moving_H": 2.0}}, "electrons_in_HSE06": {"gap of Si, eV": 1.13, "start": {"iao_charges": {"H235": -0.22, "H236": 0.4, "Si99": 0.7, "Hf178": 1.61, "O171": -0.78}}, "top": {"iao_charges": {"H235": -0.15, "H236": 0.25, "Si99": 0.79, "Hf178": 1.62, "O171": -0.83}, "localised orbitals over the valence edge of Si": [{"eV": 1.22, "spin": "both", "filling": 0.0, "largest_shares": {"Si99": 0.17, "H235": 0.05, "Si88": 0.04, "Si81": 0.04}}]}, "end": {"iao_charges": {"H235": 0.02, "H236": 0.06, "Si99": 0.77, "Hf178": 1.63, "O171": -0.86}, "localised orbitals over the valence edge of Si": [{"eV": 0.83, "spin": "both", "filling": 0.0, "largest_shares": {"Si99": 0.28, "Si88": 0.06, "Si79": 0.05, "Si96": 0.05}}]}}, "ends_in_HSE06": {"start": [{"atom": "H235", "bonds_angstrom": {"Si99": 1.558, "Hf178": 2.027}, "bond_angles_degrees": [153.7]}, {"atom": "H236", "bonds_angstrom": {"O171": 0.995}}, {"atom": "Si99", "bonds_angstrom": {"H235": 1.558, "O106": 1.659, "Si96": 2.309, "Si89": 2.312}, "bond_angles_degrees": [98.0, 102.2, 107.8, 111.7, 112.3, 122.1]}, {"atom": "Hf178", "bonds_angstrom": {"O111": 1.89, "O203": 1.901, "H235": 2.027, "O170": 2.09, "O192": 2.259, "O171": 2.497}}, {"atom": "O171", "bonds_angstrom": {"H236": 0.995, "Si162": 1.761, "Hf134": 2.362, "Hf178": 2.497}, "bond_angles_degrees": [95.1, 101.3, 105.8, 109.2, 115.2, 129.3]}], "end": [{"atom": "H235", "bonds_angstrom": {"H236": 0.756, "Hf178": 2.358}, "bond_angles_degrees": [85.6]}, {"atom": "H236", "bonds_angstrom": {"H235": 0.756}}, {"atom": "Si99", "bonds_angstrom": {"O106": 1.606, "Si96": 2.256, "Si89": 2.289}, "bond_angles_degrees": [110.4, 114.4, 133.3]}, {"atom": "Hf178", "bonds_angstrom": {"O203": 1.908, "O111": 1.927, "O170": 2.105, "O171": 2.149, "O192": 2.234, "H235": 2.358}}, {"atom": "O171", "bonds_angstrom": {"Si162": 1.684, "Hf178": 2.149, "Hf134": 2.215}, "bond_angles_degrees": [102.3, 114.1, 133.1]}]}, "near_atoms_in_HSE06_angstrom": {"start": {"H236": [-0.96, -0.39, 0.29], "H235": [0.81, 0.18, -0.84], "O171": [-0.66, 0.0, 1.15], "Hf178": [1.21, 1.56, 0.59], "Si99": [0.03, -0.37, -2.07], "O106": [-1.03, -1.34, -1.25], "Si162": [-0.65, -1.43, 2.18], "O227": [0.43, -2.47, 1.56], "O203": [2.46, 0.6, 1.66], "O111": [2.31, 2.16, -0.82], "O170": [-0.35, 2.81, 1.2], "Hf134": [-2.16, 1.7, 1.81], "O115": [-2.69, 1.9, -0.08], "O183": [-2.04, -2.13, 1.92], "Si96": [-1.19, 1.28, -3.12], "O232": [-0.31, -0.84, 3.63], "Si89": [1.66, -1.58, -3.18], "Si102": [-2.0, -2.64, -1.78], "O109": [2.94, -2.62, -0.21], "O169": [-1.01, 1.7, 3.66], "O113": [-2.12, -3.57, -0.47], "Hf172": [2.14, -3.54, 1.39], "O192": [1.92, 3.52, 1.46], "Si98": [2.59, -3.18, -1.7], "O202": [-3.29, 0.6, 3.06], "Si132": [-0.63, 0.43, 4.6], "Si138": [0.42, 4.13, 1.86], "Si100": [3.26, 2.88, -1.94], "Si127": [4.05, 0.77, 2.04], "Si88": [-2.42, -0.19, -4.52], "Si81": [0.34, -2.84, -4.67]}, "top, those over 0.1 Å from the start": {"H236": [0.0, 0.0, 0.0], "H235": [0.59, 0.11, -0.72], "O171": [-0.45, 0.21, 1.24], "Hf178": [1.26, 1.66, 0.77], "Si99": [-0.13, -0.5, -2.26], "O106": [-1.09, -1.52, -1.46], "Si162": [-0.57, -1.26, 2.11], "O227": [0.5, -2.36, 1.53], "O203": [2.54, 0.65, 1.75], "O111": [2.22, 2.08, -0.81], "O170": [-0.34, 2.96, 1.2], "O183": [-1.95, -1.99, 1.84], "Si102": [-2.1, -2.79, -1.84], "Si138": [0.45, 4.24, 1.88], "Si127": [4.14, 0.82, 2.05]}, "end, those over 0.1 Å from the start": {"H236": [1.53, -0.63, -0.05], "H235": [1.7, -0.19, -0.64], "O171": [-0.45, 0.3, 1.26], "Hf178": [1.2, 1.61, 0.8], "Si99": [-0.23, -0.54, -2.47], "O106": [-1.09, -1.5, -1.51], "Si162": [-0.55, -1.18, 2.06], "O227": [0.51, -2.3, 1.51], "O203": [2.53, 0.72, 1.83], "O111": [2.13, 2.07, -0.82], "O170": [-0.35, 2.99, 1.19], "Hf134": [-2.06, 1.73, 1.78], "O183": [-1.93, -1.94, 1.81], "Si96": [-1.3, 1.34, -3.12], "Si89": [1.62, -1.64, -3.25], "Si102": [-2.11, -2.79, -1.84], "O109": [2.88, -2.71, -0.25], "O169": [-0.94, 1.79, 3.69], "Si98": [2.51, -3.24, -1.73], "O202": [-3.21, 0.67, 3.06], "Si138": [0.45, 4.27, 1.87], "Si100": [3.13, 2.81, -1.89], "Si127": [4.14, 0.85, 2.08], "Si88": [-2.47, -0.28, -4.51], "Si81": [0.26, -2.94, -4.7]}}, "other_routes_in_r²SCAN": ["Its top lies 0.06 eV over the given one's."], "run_times": ["r²SCAN relaxation in our DFT code (234 atoms): 97 s on 16 vCPUs (AMD EPYC).", "r²SCAN single point with a search for lower states in our DFT code, 4 runs (234 to 235 atoms): 191 to 478 s each on 16 vCPUs (AMD EPYC, Intel Xeon).", "sketches of the reaction's routes from a model of springs: 5 s on 2 vCPUs (AMD EPYC).", "searches for saddles and their ends with a learned potential, and not DFT (235 atoms): 48 s on one shared H100.", "r²SCAN single point in our DFT code, 4 runs (235 atoms): 60 to 116 s each on 16 vCPUs (AMD EPYC, AMD EPYC 9755, Intel Xeon).", "r²SCAN relaxation of a reaction's end in our DFT code, 8 runs (235 atoms): 126 to 242 s each on 16 vCPUs (AMD EPYC, AMD EPYC 9755, Intel Xeon, Intel Xeon 6975P-C).", "r²SCAN elastic band in our DFT code, 2 runs (235 atoms): 1,671 to 2,011 s each on 16 vCPUs (AMD EPYC 9755).", "HSE06 relaxation in our DFT code (234 atoms): 419 s on 16 vCPUs (AMD EPYC).", "HSE06 single point with a search for lower states in our DFT code (234 atoms): 46 s on one H200.", "HSE06 relaxation of a reaction's end in our DFT code, 2 runs (235 atoms): 423 to 672 s each on 16 vCPUs (AMD EPYC, Intel Xeon).", "HSE06 elastic band in our DFT code (235 atoms): 3,514 s on 32 vCPUs (Intel Xeon).", "HSE06 single point with a search for lower states in our DFT code, 3 runs (235 atoms): 881 to 1,748 s each on 32 vCPUs (AMD EPYC, Intel Xeon).", "HISS single point with a search for lower states in our DFT code, 3 runs (235 atoms): 831 to 1,632 s each on 32 vCPUs (AMD EPYC, AMD EPYC 9755).", "HISS single point with a search for lower states in our DFT code (234 atoms): 94 s on one H100.", "r²SCAN displacements of hydrogen in our DFT code, 3 runs (235 atoms): 303 to 1,076 s each on 16 vCPUs (AMD EPYC, Intel Xeon)."]}